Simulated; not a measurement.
{"formula": "ErZnAl", "space_group": "P6_3/mmc", "property": "optical response and colour of a metal", "method": {"name": "r²SCAN", "program": "our DFT code", "known_error": "In our tests on 21 metals, its reflectance near 633 nm missed the measured one by 4 percentage points in the median, but by 19 to 28 in copper, TiN and AuAl₂, and in an earlier test by 38 in VN."}, "notes": ["The spectrum is that of independent particles, without local fields or spin–orbit coupling. The free electrons' damping isn't calculated, but taken as 0.1 eV. The transitions between bands are smeared by 0.1 eV, and their lifetimes, which would smooth peaks and dips, are left out.", "A reflectance is a flat surface's at normal incidence, and the colour is that of its mirror reflection in daylight. They and ε are means over polarisations. The film is free-standing and has that mean ε, and the sunlight is AM1.5G. The sphere is far smaller than the wavelength, and a value for a range is a mean over photon energy. The dip is the lowest clear local minimum from 390 to 750 nm, and its place is only rough.", "The 4f electrons of Er are held in the core, so every transition from or to them is missing.", "The lowest plasmon is taken as the first energy at which ε₁ rises through zero with an ε₂ under 2, or under 5 if that zero is sharp. The strongest peak of energy loss can lie far higher. Over 8 eV ε₁ often grazes zero, so the plasmon can be many eV wide, and another zero could have counted. Its energy hasn't been tested against measurement.", "The remaining notes are on the crystal's structure and ground state.", "A real form can lie above another if it is made at high pressure or temperature. DFT can also misrank two forms, as r²SCAN puts rutile above anatase, and hcp Co above bcc.", "Er is calculated as trivalent, with its 4f electrons held in the core, so their moment and levels are left out. Its PAW file is pslibrary's, regenerated with an added f projector that was set by agreement with VASP."], "caution": "The crystal's structure or ground state is in some doubt; see the notes after the results.", "values": {"unscreened_plasma_energy_of_free_electrons_eV": 4.78, "least_unscreened_plasma_energy_over_polarisations_eV": 4.46, "polarisation_of_plasmon_and_onset": "none, as they are those of the mean ε", "lowest_plasmon_eV": 14.13, "interband_onset_eV": null, "reflectance_percent": {"450 nm": 36, "550 nm": 43, "633 nm": 54, "650 nm": 56}, "permittivity_at_633_nm": {"ε1": -4.7, "ε2": 12}, "dip_in_reflectance": {"wavelength_nm": 480, "reflectance_percent": 31}, "interband_ε2": {"0.5 eV": 31, "0.75 eV": 14, "1 eV": 14, "1.25 eV": 28, "1.5 eV": 23, "2 eV": 11, "3 eV": 13, "5 eV": 8.1}, "plasmonic_quality_−ε1/ε2_at_633_nm": 0.4, "colour_CIELAB": {"L*": 72, "a*": 8, "b*": 10, "C*": 12}, "sunlight_absorbed_by_an_opaque_piece_percent": 43, "daylight_through_a_10_nm_film_percent": 43, "width_of_hyperbolic_range_eV": 0.0, "absorption_of_a_small_sphere_in_water_um2_per_um3": {"400 to 700 nm": 19, "700 to 1350 nm": 6.3}, "mean_interband_ε2_from_800_to_2500_nm": 20}, "structure": {"cell": {"a": 4.412, "c": 7.1}, "sites": [["Er", "2a", 0, 0, 0], ["Zn", "2c", "1/3", "2/3", 0.25], ["Al", "2d", "1/3", "2/3", 0.75]], "relaxed_in": "r²SCAN", "starting_structure": "a calculated one from the Materials Project"}, "ground_state": {"method": "r²SCAN", "program": "our DFT code", "energy_above_hull_meV_per_atom": 27, "magnetic_order_without_4f_moments": "none"}, "notes_on_the_results": {"notes": ["The free electrons' plasma energy is 4.78 eV (4.9 across c and 4.5 along c). The mean ε₁ first rises through zero at 1.10 eV, but with an ε₂ of 19 that is too damped to count as a plasmon. The lowest zero that is sharp, or has little loss, is the plasmon at 14.13 eV.", "Up to 8 eV, the mean ε₂ of the transitions between bands has local peaks of 30 at 1.3 eV and 15 at 4.2 eV. It is already over 1 at 0.3 eV, the lowest energy that is looked at, so no onset is given. A clear window, in which it stays under 1 just above the plasmon, is looked for only where the plasmon lies under 5 eV.", "At 633 nm, depending on the polarisation, it reflects 52% across c and 59% along c, a contrast of 7 points.", "Between 0.5 and 5 eV, a small sphere of it in water absorbs with its most prominent peak at 2.43 eV, where its cross-section for each volume is 25 μm² per μm³ and ε is −3.1 + 8.4i for the polarisation that absorbs most. By 5 eV that cross-section has risen further, to 65. The sphere's plasmon needs ε₁ near −3.5 and a small ε₂.", "From 2.98 eV to 4.08 eV, ε₁ is negative for one polarisation and positive for another, and that is the widest of several such stretches. But to count as hyperbolic it has to be larger in size than ε₂ in both, and no such range is 0.05 eV wide. Within that stretch it comes nearest at 3.40 eV, where ε is 6.1 + 14i across c and −2.7 + 11i along c.", "The remaining notes are on the crystal's structure and ground state.", "The crystal lies 27 meV per atom above another structure of this formula, one built by analogy with a form of ErZnGa, in space group P6_3mc."]}, "run_times": {"this_property": ["Our DFT code, r²SCAN single point with independent-particle optics (6 atoms, 600 k-points, 45 empty bands): 6.4 min on 4 vCPUs (AMD EPYC)."]}}